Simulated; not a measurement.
{"formula": "TlMgAsO4·6H2O", "space_group": "Pmn2_1", "property": "spin–orbit splittings at the band edges", "method": {"name": "r²SCAN with spin–orbit coupling", "program": "dft", "known_error": "In our tests on 11 semiconductors with no atom heavier than tellurium, r²SCAN's split-off energies were typically 5% under the measured ones (in Carrier and Wei, arXiv:cond-mat/0403409), while its gaps are usually too narrow, and its spin splittings have had only one test against measurement (Sakano et al., arXiv:1205.3005)."}, "notes": ["The bands, and so the gap, were made self-consistent with spin–orbit coupling, with no atom moved.", "Coordinates of k are in the reciprocal axes of the conventional cell.", "The remaining notes are on the crystal's structure and ground state.", "The gap in r²SCAN+rVV10 is typically 20 to 30% too narrow, by our tests.", "With spin–orbit coupling a gap in r²SCAN+rVV10 is usually too narrow, so it needn't be nearer the real one than the gap without."], "values": {"r²SCAN_gap_without_the_coupling_eV": 5.07, "r²SCAN_gap_with_the_coupling_eV": 4.76, "valence_top_at": "near k = (0.25, 0.48, 0)", "conduction_bottom_at": "near k = (0.04, 0, 0)", "valence_spin_splitting_meV": 2, "conduction_spin_splitting_meV": 12, "conduction_spin_splitting_coefficient_α_eV_Å": 0.16}, "structure": {"cell": {"a": 6.921, "b": 6.157, "c": 11.236}, "sites": [["Tl", "2a", 0, 0.1324, -0.0014], ["Mg", "2a", 0, 0.1169, 0.6564], ["H", "2a", 0, 0.6674, 0.6252], ["H", "2a", 0, 0.7771, 0.4967], ["H", "4b", 0.1148, 0.4952, 0.7736], ["H", "4b", 0.1774, 0.6901, 0.0835], ["H", "4b", 0.1799, 0.8934, 0.3052], ["H", "4b", 0.204, 0.2812, 0.465], ["H", "4b", 0.2417, 0.8669, 0.7891], ["As", "2a", 0, 0.5115, 0.2854], ["O", "2a", 0, 0.4312, 0.7324], ["O", "2a", 0, 0.5431, 0.1366], ["O", "2a", 0, 0.7589, 0.3524], ["O", "2a", 0, 0.8068, 0.5839], ["O", "4b", 0.2013, 0.3791, 0.33], ["O", "4b", 0.2042, 0.0216, 0.7792], ["O", "4b", 0.2234, 0.2149, 0.5449]], "relaxed_in": "r²SCAN+rVV10", "starting_structure": "a calculated one from the Materials Project"}, "ground_state": {"method": "r²SCAN+rVV10", "program": "dft", "energy_above_hull_meV_per_atom": 0, "magnetic_order": "none"}, "notes_on_the_results": {"notes": ["Without the coupling, neither edge is a threefold level that lies clear of the other bands, so no split-off energy is given.", "Spins at the valence edge: the band's two branches lie 2.1 meV apart. The edge is a valley away from the k-points at which time reversal makes them meet, so it has no linear coefficient.", "Spins at the conduction edge: the band's two branches lie 12 meV apart. The edge lies 0.038 Å⁻¹ from Γ, where time reversal makes them meet, and 2.2 meV lower than the band there. Near Γ they part by 2αk, with a linear coefficient α of 0.16 eV Å along [1 0 0], 0.07 along [0 1 0], and next to nothing at right angles to both. The spins turn the opposite way to k as k goes round the point, in Dresselhaus's pattern. Their component along any one axis makes up at most 85% of their squared length, with each direction of k weighted by its splitting squared. Rashba's pattern makes up 14% of the spins' squared length, with the same weights."]}, "run_times": {"this_property": ["r²SCAN single point (50 atoms, 24 k-points): 31 s on 4 vCPUs (AMD EPYC).", "r²SCAN single point (50 atoms, 90 k-points): 17 s on 16 vCPUs (AMD EPYC).", "r²SCAN single point with band energies, 2 runs (50 atoms, 24 k-points): 17 s (bands at 22 k-points) and 40 s (bands at 58 k-points) on 16 vCPUs (AMD EPYC).", "r²SCAN+SOC single point with band energies (50 atoms, 24 k-points, with a search for the band edges over many further k-points): 2.2 min on 16 vCPUs (AMD EPYC).", "Together these used 57 vCPU-minutes."]}}